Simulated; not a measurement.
{"formula": "Cu2AuGa", "space_group": "I-4m2", "property": "electric field gradients and quadrupole couplings", "method": {"name": "r²SCAN", "program": "dft", "known_error": "These runs use's own PAW data, which differ from the ground state's."}, "notes": ["The gradients are for atoms at rest. Vzz is the tensor's principal value of largest size. A coupling is the size of eQVzz/h, for the isotope's tabulated quadrupole moment Q (Stone, IAEA, INDC(NDS)-0833, 2021). A site's number counts its element's sites in the structure's order.", "Spin–orbit coupling is left out, which can move the gradients at and beside Au. In our tests it moved some heavy elements' by next to nothing, and Bi's in Bi₂Se₃ by over half."], "caution": "Some of these results are doubtful; see the notes after them.", "structure": {"cell": {"a": 3.784, "c": 7.716}, "sites": [["Cu", "2a", 0, 0, 0], ["Cu", "2c", 0, 0.5, 0.25], ["Au", "2b", 0, 0, 0.5], ["Ga", "2d", 0, 0.5, 0.75]], "relaxed_in": "r²SCAN", "starting_structure": "a calculated one from the Alexandria database"}, "values": {"sites": {"Cu1": {"Vzz_1e21_V_per_m2": 1.96, "asymmetry": 0.0, "isotope": "63Cu", "quadrupole_coupling_size_MHz": 10.4, "highest_NQR_line_MHz": 5.22}, "Cu2": {"Vzz_1e21_V_per_m2": -3.08, "asymmetry": 0.0, "isotope": "63Cu", "quadrupole_coupling_size_MHz": 16.4, "highest_NQR_line_MHz": 8.2}, "Au": {"Vzz_1e21_V_per_m2": -1.09, "asymmetry": 0.0, "Vzz_axis": "along c", "isotope": "197Au", "quadrupole_coupling_size_MHz": 14.4, "highest_NQR_line_MHz": 7.19}, "Ga": {"Vzz_1e21_V_per_m2": -0.32, "asymmetry": 0.0, "isotope": "69Ga", "quadrupole_coupling_size_MHz": 1.32, "highest_NQR_line_MHz": 0.66}}}, "ground_state": {"method": "r²SCAN", "program": "dft", "energy_above_hull_meV_per_atom": 22, "magnetic_order": "none"}, "notes_on_the_results": {"notes": ["By Löwdin's projections in the DFT code, Au's d orbitals hold 9.64 electrons, and dxy + dx²−y² − (dxz + dyz)/2 − dz² is +0.03, with z along the axis of Vzz. These counts move charge from anions to cations, so they compare only between sites with like neighbours, and to about 0.03 electron. A positive imbalance makes Vzz more positive, but uneven p orbitals, which aren't counted, often outweigh it.", "The gradient at Au is less sure than the known error says. Those of linear gold(I) were 11 to 38% too small, and those of square-planar gold(III) up to 1.9 mm/s off, most of all where the measured one is near zero.", "At Cu1, Cu2 and Ga, a coarser mesh of k-points may change the gradient by up to a quarter, or by 0.04 × 10²¹ V/m² where it is small.", "The remaining notes are on the crystal's structure and ground state.", "Another structure of this formula, one from OQMD in space group Pmmn, lies 17 meV per atom below the crystal."]}, "run_times": {"this_property": ["r²SCAN single point with electric field gradients (4 atoms, 18,000 k-points): 69 s on 4 vCPUs (Intel Xeon).", "r²SCAN single point with electric field gradients on a coarser k-mesh as a check (4 atoms, 7,776 k-points): 62 s on 4 vCPUs (Intel Xeon).", "r²SCAN single point (4 atoms, 3,888 k-points): 41 s on 4 vCPUs (AMD EPYC).", "Together these used 11 vCPU-minutes."]}}